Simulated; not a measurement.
{"material": "amorphous Hf₂Lu₂O₇ on GaN", "family": "amorphous insulators on GaN and silicon carbide", "design": {"channel": "GaN", "host": "Hf", "guest": "Lu", "share": 0.5, "nitrogen": 0}, "what": "one periodic stack of amorphous Hf₂Lu₂O₇ and GaN(0001), with two interfaces", "formula": "Ga120Hf20Lu20H18N120O79", "method": "Quenched from the melt with the learned potential PET-MAD, and partly relaxed in r²SCAN with the channel's inner planes held. The barriers use this stack's line-up, HSE06 edges for the channel, and dielectric-dependent PBE0 edges for the vibrating glass. The channel is two mirrored halves, whose backs are capped with hydrogen and face each other across a gap.", "check_against_measurements": {"summary": "Barriers for holes were compared with 18 photoemission values from three groups, mostly of simple oxides on GaN. A change of insulator within one group's values was 0.63 eV off, against 1.03 eV for predicting no change, but among the metal oxides alone it was hardly better than predicting no change. Barriers for electrons failed the same check (1.6 eV off, no better than no change), and oxynitrides, the interface's own dipole and the other properties are unchecked.", "properties": {"barrier for holes": {"bar": "missed, with an error in a change of 0.63 eV, where 0.5 was allowed and predicting no change gives 1.03", "least_change_taken_as_resolved": "0.65 eV"}}, "failed": {"barrier for electrons": "an error in a change of 1.63 eV, against a bar of 0.50 and 1.60 for predicting no change"}}, "known_limit": "Against 12 measured cases on GaN and SiC, ten of this method's conduction edges were within about 0.8 eV, as often high as low. MgO's was about 3 eV too low, and that of an oxide of Al and Ti 1.5 eV too high. So a change in the barrier for electrons between insulators was no better than predicting none.", "caveats": ["By our own rule, a cell is partly crystallised if its cations' strongest Bragg peak is over half a perfect crystal's. Glassy ones have 0.15 to 0.4 of it, and some lie between.", "The hybrid's gaps of these glasses can miss those of real films by about 2 eV either way. Silica's is 9.9 eV against a measured 8.9 (Afanas'ev and Stesmans, 2000), and MgO's barriers on GaN are 2.3 eV for holes and 0.1 for electrons, against a measured 1.2 and 2.8 (Supardan and colleagues, 2019)."], "against_photoemission": "This very pair wasn't compared. In the check's HfO₂ on GaN, the barrier for holes is 0.31 eV above the median of 2 series of measurements (whose values span 1.3 eV). This design may miss by another amount.", "quench_ps": 13.8, "partly_crystallised": false, "strongest_bragg_peak_of_the_cations": 0.231, "barriers_ev": {"electrons": 1.928, "holes": 0.947}, "r2scan_gap_at_one_k_point_ev": 2.233, "largest_force_left_ev_angstrom": 0.228, "structure_from_learned_potential": {"lattice_angstrom": [[9.567, 5.524, 0.0], [-9.567, 5.524, 0.0], [0.0, 0.0, 47.198]], "sites_fractional": [["Ga", 0.0013, 0.5007, 0.5948], ["Ga", 0.1621, 0.8345, 0.5921], ["Ga", 0.9974, 0.9998, 0.5947], ["Ga", 0.1662, 0.3335, 0.596], ["Ga", 0.3331, 0.6633, 0.5939], ["Ga", 0.3328, 0.1632, 0.5945], ["Ga", 0.4905, 0.4924, 0.5945], ["Ga", 0.6657, 0.8315, 0.5928], ["Ga", 0.4976, 0.9972, 0.5936], ["Ga", 0.6625, 0.3329, 0.5929], ["Ga", 0.8311, 0.6668, 0.5937], ["Ga", 0.8303, 0.1656, 0.5928], ["N", 0.1667, 0.6673, 0.5813], ["N", 0.3324, 0.9981, 0.58], ["N", 0.1656, 0.1663, 0.582], ["N", 0.3283, 0.4959, 0.5803], ["N", 0.4986, 0.8315, 0.5805], ["N", 0.4957, 0.3295, 0.58], ["N", 0.6608, 0.6606, 0.5811], ["N", 0.8315, 0.9994, 0.5802], ["N", 0.6624, 0.1648, 0.5806], ["N", 0.8346, 0.501, 0.581], ["N", 0.9947, 0.8336, 0.58], ["N", 0.0008, 0.3343, 0.5812], ["Ga", 0.1667, 0.6664, 0.5395], ["Ga", 0.3337, 0.0004, 0.539], ["Ga", 0.1667, 0.167, 0.5401], ["Ga", 0.3326, 0.499, 0.5393], ["Ga", 0.4998, 0.8331, 0.5392], ["Ga", 0.4992, 0.3329, 0.5391], ["Ga", 0.6657, 0.6653, 0.5395], ["Ga", 0.8335, 1.0, 0.5391], ["Ga", 0.666, 0.1663, 0.5391], ["Ga", 0.834, 0.5003, 0.5395], ["Ga", 0.9989, 0.8337, 0.5389], ["Ga", 0.001, 0.3339, 0.5396], ["N", 0.0, 0.5, 0.5259], ["N", 0.1667, 0.8333, 0.5259], ["N", 0.0, 0.0, 0.5259], ["N", 0.1667, 0.3333, 0.5259], ["N", 0.3333, 0.6667, 0.5259], ["N", 0.3333, 0.1667, 0.5259], ["N", 0.5, 0.5, 0.5259], ["N", 0.6667, 0.8333, 0.5259], ["N", 0.5, 0.0, 0.5259], ["N", 0.6667, 0.3333, 0.5259], ["N", 0.8333, 0.6667, 0.5259], ["N", 0.8333, 0.1667, 0.5259], ["Ga", 0.0, 0.5, 0.4844], ["Ga", 0.1667, 0.8333, 0.4844], ["Ga", 0.0, 0.0, 0.4844], ["Ga", 0.1667, 0.3333, 0.4844], ["Ga", 0.3333, 0.6667, 0.4844], ["Ga", 0.3333, 0.1667, 0.4844], ["Ga", 0.5, 0.5, 0.4844], ["Ga", 0.6667, 0.8333, 0.4844], ["Ga", 0.5, 0.0, 0.4844], ["Ga", 0.6667, 0.3333, 0.4844], ["Ga", 0.8333, 0.6667, 0.4844], ["Ga", 0.8333, 0.1667, 0.4844], ["N", 0.1667, 0.6667, 0.4708], ["N", 0.3333, 1.0, 0.4708], ["N", 0.1667, 0.1667, 0.4708], ["N", 0.3333, 0.5, 0.4708], ["N", 0.5, 0.8333, 0.4708], ["N", 0.5, 0.3333, 0.4708], ["N", 0.6667, 0.6667, 0.4708], ["N", 0.8333, 1.0, 0.4708], ["N", 0.6667, 0.1667, 0.4708], ["N", 0.8333, 0.5, 0.4708], ["N", 0.0, 0.8333, 0.4708], ["N", 1.0, 0.3333, 0.4708], ["Ga", 0.1667, 0.6667, 0.4294], ["Ga", 0.3333, 1.0, 0.4294], ["Ga", 0.1667, 0.1667, 0.4294], ["Ga", 0.3333, 0.5, 0.4294], ["Ga", 0.5, 0.8333, 0.4294], ["Ga", 0.5, 0.3333, 0.4294], ["Ga", 0.6667, 0.6667, 0.4294], ["Ga", 0.8333, 1.0, 0.4294], ["Ga", 0.6667, 0.1667, 0.4294], ["Ga", 0.8333, 0.5, 0.4294], ["Ga", 0.0, 0.8333, 0.4294], ["Ga", 1.0, 0.3333, 0.4294], ["N", 0.0, 0.5, 0.4158], ["N", 0.1667, 0.8333, 0.4158], ["N", 0.0, 0.0, 0.4158], ["N", 0.1667, 0.3333, 0.4158], ["N", 0.3333, 0.6667, 0.4158], ["N", 0.3333, 0.1667, 0.4158], ["N", 0.5, 0.5, 0.4158], ["N", 0.6667, 0.8333, 0.4158], ["N", 0.5, 0.0, 0.4158], ["N", 0.6667, 0.3333, 0.4158], ["N", 0.8333, 0.6667, 0.4158], ["N", 0.8333, 0.1667, 0.4158], ["Ga", 0.0, 0.5, 0.3744], ["Ga", 0.1667, 0.8333, 0.3744], ["Ga", 0.0, 0.0, 0.3744], ["Ga", 0.1667, 0.3333, 0.3744], ["Ga", 0.3333, 0.6667, 0.3744], ["Ga", 0.3333, 0.1667, 0.3744], ["Ga", 0.5, 0.5, 0.3744], ["Ga", 0.6667, 0.8333, 0.3744], ["Ga", 0.5, 0.0, 0.3744], ["Ga", 0.6667, 0.3333, 0.3744], ["Ga", 0.8333, 0.6667, 0.3744], ["Ga", 0.8333, 0.1667, 0.3744], ["N", 0.1667, 0.6667, 0.3608], ["N", 0.3333, 1.0, 0.3608], ["N", 0.1667, 0.1667, 0.3608], ["N", 0.3333, 0.5, 0.3608], ["N", 0.5, 0.8333, 0.3608], ["N", 0.5, 0.3333, 0.3608], ["N", 0.6667, 0.6667, 0.3608], ["N", 0.8333, 1.0, 0.3608], ["N", 0.6667, 0.1667, 0.3608], ["N", 0.8333, 0.5, 0.3608], ["N", 0.0, 0.8333, 0.3608], ["N", 1.0, 0.3333, 0.3608], ["H", 0.3333, 1.0, 0.3392], ["H", 0.1667, 0.1667, 0.3392], ["H", 0.3333, 0.5, 0.3392], ["H", 0.5, 0.8333, 0.3392], ["H", 0.6667, 0.6667, 0.3392], ["H", 0.6667, 0.1667, 0.3392], ["H", 0.8333, 0.5, 0.3392], ["H", 0.0, 0.8333, 0.3392], ["H", 1.0, 0.3333, 0.3392], ["Ga", 0.0004, 0.5071, 0.9994], ["Ga", 0.171, 0.8416, 0.9984], ["Ga", 0.0066, 0.0057, 0.0019], ["Ga", 0.1689, 0.338, 0.001], ["Ga", 0.3367, 0.6747, 0.0008], ["Ga", 0.3361, 0.1738, 0.9998], ["Ga", 0.5037, 0.5112, 0.0011], ["Ga", 0.6691, 0.8395, 0.0025], ["Ga", 0.5041, 0.0073, 0.9995], ["Ga", 0.6689, 0.3403, 0.9997], ["Ga", 0.8385, 0.6747, 0.9984], ["Ga", 0.8341, 0.1758, 0.9986], ["N", 0.1673, 0.6728, 0.0126], ["N", 0.3354, 0.006, 0.0129], ["N", 0.1711, 0.1738, 0.0144], ["N", 0.3356, 0.5075, 0.014], ["N", 0.5015, 0.8394, 0.0143], ["N", 0.5026, 0.3413, 0.0132], ["N", 0.6737, 0.6737, 0.014], ["N", 0.8381, 0.0099, 0.0132], ["N", 0.6685, 0.1734, 0.0133], ["N", 0.8357, 0.5065, 0.013], ["N", 0.005, 0.8375, 0.0137], ["N", 0.0005, 0.3405, 0.0131], ["Ga", 0.1663, 0.6675, 0.0546], ["Ga", 0.3333, 0.0004, 0.0545], ["Ga", 0.1678, 0.1678, 0.0554], ["Ga", 0.3338, 0.501, 0.0552], ["Ga", 0.4999, 0.8342, 0.0554], ["Ga", 0.5004, 0.3341, 0.0547], ["Ga", 0.6683, 0.6673, 0.0552], ["Ga", 0.8344, 0.0021, 0.0549], ["Ga", 0.667, 0.1674, 0.0547], ["Ga", 0.8337, 0.501, 0.0546], ["Ga", 0.0007, 0.8331, 0.0549], ["Ga", 0.9996, 0.3341, 0.0547], ["N", 0.0, 0.5, 0.0686], ["N", 0.1667, 0.8333, 0.0686], ["N", 0.0, 0.0, 0.0686], ["N", 0.1667, 0.3333, 0.0686], ["N", 0.3333, 0.6667, 0.0686], ["N", 0.3333, 0.1667, 0.0686], ["N", 0.5, 0.5, 0.0686], ["N", 0.6667, 0.8333, 0.0686], ["N", 0.5, 0.0, 0.0686], ["N", 0.6667, 0.3333, 0.0686], ["N", 0.8333, 0.6667, 0.0686], ["N", 0.8333, 0.1667, 0.0686], ["Ga", 0.0, 0.5, 0.1101], ["Ga", 0.1667, 0.8333, 0.1101], ["Ga", 0.0, 0.0, 0.1101], ["Ga", 0.1667, 0.3333, 0.1101], ["Ga", 0.3333, 0.6667, 0.1101], ["Ga", 0.3333, 0.1667, 0.1101], ["Ga", 0.5, 0.5, 0.1101], ["Ga", 0.6667, 0.8333, 0.1101], ["Ga", 0.5, 0.0, 0.1101], ["Ga", 0.6667, 0.3333, 0.1101], ["Ga", 0.8333, 0.6667, 0.1101], ["Ga", 0.8333, 0.1667, 0.1101], ["N", 0.1667, 0.6667, 0.1236], ["N", 0.3333, 1.0, 0.1236], ["N", 0.1667, 0.1667, 0.1236], ["N", 0.3333, 0.5, 0.1236], ["N", 0.5, 0.8333, 0.1236], ["N", 0.5, 0.3333, 0.1236], ["N", 0.6667, 0.6667, 0.1236], ["N", 0.8333, 1.0, 0.1236], ["N", 0.6667, 0.1667, 0.1236], ["N", 0.8333, 0.5, 0.1236], ["N", 0.0, 0.8333, 0.1236], ["N", 1.0, 0.3333, 0.1236], ["Ga", 0.1667, 0.6667, 0.1651], ["Ga", 0.3333, 1.0, 0.1651], ["Ga", 0.1667, 0.1667, 0.1651], ["Ga", 0.3333, 0.5, 0.1651], ["Ga", 0.5, 0.8333, 0.1651], ["Ga", 0.5, 0.3333, 0.1651], ["Ga", 0.6667, 0.6667, 0.1651], ["Ga", 0.8333, 1.0, 0.1651], ["Ga", 0.6667, 0.1667, 0.1651], ["Ga", 0.8333, 0.5, 0.1651], ["Ga", 0.0, 0.8333, 0.1651], ["Ga", 1.0, 0.3333, 0.1651], ["N", 0.0, 0.5, 0.1786], ["N", 0.1667, 0.8333, 0.1786], ["N", 0.0, 0.0, 0.1786], ["N", 0.1667, 0.3333, 0.1786], ["N", 0.3333, 0.6667, 0.1786], ["N", 0.3333, 0.1667, 0.1786], ["N", 0.5, 0.5, 0.1786], ["N", 0.6667, 0.8333, 0.1786], ["N", 0.5, 0.0, 0.1786], ["N", 0.6667, 0.3333, 0.1786], ["N", 0.8333, 0.6667, 0.1786], ["N", 0.8333, 0.1667, 0.1786], ["Ga", 0.0, 0.5, 0.2201], ["Ga", 0.1667, 0.8333, 0.2201], ["Ga", 0.0, 0.0, 0.2201], ["Ga", 0.1667, 0.3333, 0.2201], ["Ga", 0.3333, 0.6667, 0.2201], ["Ga", 0.3333, 0.1667, 0.2201], ["Ga", 0.5, 0.5, 0.2201], ["Ga", 0.6667, 0.8333, 0.2201], ["Ga", 0.5, 0.0, 0.2201], ["Ga", 0.6667, 0.3333, 0.2201], ["Ga", 0.8333, 0.6667, 0.2201], ["Ga", 0.8333, 0.1667, 0.2201], ["N", 0.1667, 0.6667, 0.2337], ["N", 0.3333, 1.0, 0.2337], ["N", 0.1667, 0.1667, 0.2337], ["N", 0.3333, 0.5, 0.2337], ["N", 0.5, 0.8333, 0.2337], ["N", 0.5, 0.3333, 0.2337], ["N", 0.6667, 0.6667, 0.2337], ["N", 0.8333, 1.0, 0.2337], ["N", 0.6667, 0.1667, 0.2337], ["N", 0.8333, 0.5, 0.2337], ["N", 0.0, 0.8333, 0.2337], ["N", 1.0, 0.3333, 0.2337], ["H", 0.3333, 1.0, 0.2553], ["H", 0.1667, 0.1667, 0.2553], ["H", 0.3333, 0.5, 0.2553], ["H", 0.5, 0.8333, 0.2553], ["H", 0.6667, 0.6667, 0.2553], ["H", 0.6667, 0.1667, 0.2553], ["H", 0.8333, 0.5, 0.2553], ["H", 0.0, 0.8333, 0.2553], ["H", 1.0, 0.3333, 0.2553], ["O", 0.9218, 0.2688, 0.7398], ["O", 0.8323, 0.6796, 0.6336], ["O", 0.2907, 0.4517, 0.6962], ["Hf", 0.0729, 0.7269, 0.7588], ["O", 0.5086, 0.6616, 0.8389], ["Lu", 0.3717, 0.6484, 0.8759], ["O", 0.7543, 0.8405, 0.914], ["O", 0.027, 0.0917, 0.9097], ["Hf", 0.3682, 0.8594, 0.9353], ["O", 0.6019, 0.5768, 0.7414], ["O", 0.3481, 0.0437, 0.8513], ["O", 0.8129, 0.6799, 0.859], ["Hf", 0.579, 0.7022, 0.9335], ["O", 0.6736, 0.8445, 0.9638], ["Hf", 0.6946, 0.0396, 0.7115], ["O", 0.3891, 0.242, 0.7378], ["Hf", 0.145, 0.298, 0.8914], ["O", 0.2261, 0.7599, 0.7825], ["Lu", 0.5062, 0.3627, 0.94], ["O", 0.1247, 0.1762, 0.6902], ["Lu", 0.1954, 0.5219, 0.6632], ["O", 0.1951, 0.8977, 0.7354], ["O", 0.8748, 0.0874, 0.7961], ["O", 0.6673, 0.3493, 0.6316], ["O", 0.1242, 0.7808, 0.837], ["O", 0.3271, 0.6824, 0.9609], ["O", 0.3492, 0.0021, 0.9072], ["Hf", 0.4325, 0.4339, 0.724], ["O", 0.0457, 0.973, 0.7944], ["O", 0.8709, 0.6887, 0.9599], ["O", 0.3101, 0.5007, 0.9125], ["O", 0.0326, 0.5874, 0.7284], ["O", 0.8157, 0.9926, 0.6832], ["O", 0.464, 0.4523, 0.6326], ["Lu", 0.6421, 0.4996, 0.6561], ["Hf", 0.6501, 0.8422, 0.8216], ["Hf", 0.0194, 0.1078, 0.8274], ["O", 0.4767, 0.9711, 0.6335], ["O", 0.5138, 0.534, 0.9619], ["O", 0.9745, 0.002, 0.6339], ["Hf", 0.8218, 0.8398, 0.6584], ["O", 0.0195, 0.0064, 0.9632], ["Lu", 0.8603, 0.0175, 0.9426], ["O", 0.6752, 0.6801, 0.6815], ["O", 0.5725, 0.961, 0.8037], ["O", 0.2356, 0.7511, 0.6696], ["Hf", 0.8915, 0.9409, 0.767], ["Lu", 0.7807, 0.64, 0.7164], ["O", 0.3407, 0.188, 0.9607], ["Hf", 0.0045, 0.6896, 0.9334], ["Lu", 0.3168, 0.2825, 0.6619], ["Lu", 0.9484, 0.781, 0.8218], ["O", 0.261, 0.3726, 0.7509], ["O", 0.0562, 0.9771, 0.8497], ["Hf", 0.7055, 0.5101, 0.8825], ["Hf", 0.1764, 0.4993, 0.9401], ["O", 0.7492, 0.9745, 0.7469], ["O", 0.1672, 0.3516, 0.9627], ["Hf", 0.2165, 0.852, 0.8737], ["Lu", 0.0959, 0.9823, 0.7115], ["O", 0.2147, 0.2529, 0.8133], ["Hf", 0.2961, 0.2145, 0.778], ["Lu", 0.0168, 0.6837, 0.6594], ["O", 0.6049, 0.097, 0.7437], ["Lu", 0.9782, 0.1681, 0.6581], ["Lu", 0.1793, 0.0468, 0.9326], ["Lu", 0.341, 0.9116, 0.8127], ["O", 0.9018, 0.637, 0.7862], ["O", 0.0635, 0.1066, 0.7439], ["O", 0.965, 0.8187, 0.6831], ["O", 0.0174, 0.2165, 0.8595], ["O", 0.7309, 0.2912, 0.7898], ["O", 0.3028, 0.0573, 0.6894], ["O", 0.0097, 0.36, 0.6862], ["O", 0.0249, 0.3625, 0.9122], ["O", 0.3479, 0.6467, 0.6324], ["O", 0.6176, 0.2967, 0.903], ["Hf", 0.4356, 0.1885, 0.8807], ["O", 0.8663, 0.5326, 0.9073], ["O", 0.7417, 0.4417, 0.7369], ["O", 0.5147, 0.9178, 0.6946], ["O", 0.0548, 0.8462, 0.904], ["O", 0.8332, 0.1819, 0.6314], ["O", 0.1442, 0.8532, 0.6306], ["O", 0.4755, 0.3779, 0.7917], ["O", 0.2704, 0.4364, 0.8606], ["O", 0.735, 0.222, 0.6933], ["O", 0.3299, 0.1371, 0.6335], ["O", 0.7996, 0.9435, 0.8477], ["Lu", 0.4996, 0.8164, 0.6559], ["O", 0.4972, 0.3814, 0.6881], ["Hf", 0.7206, 0.1195, 0.7787], ["Lu", 0.8147, 0.3317, 0.6548], ["O", 0.3098, 0.2347, 0.9018], ["O", 0.6682, 0.8302, 0.6322], ["O", 0.1652, 0.3323, 0.6365], ["O", 0.4973, 0.997, 0.9611], ["O", 0.0029, 0.5175, 0.9574], ["Lu", 0.403, 0.0599, 0.7343], ["Hf", 0.8739, 0.3981, 0.7185], ["Hf", 0.3127, 0.9619, 0.655], ["O", 0.6729, 0.3532, 0.9605], ["O", 0.3555, 0.8082, 0.856], ["O", 0.8286, 0.1811, 0.9588], ["O", 0.4819, 0.7894, 0.9127], ["O", 0.5977, 0.5516, 0.9089], ["O", 0.9259, 0.8143, 0.7405], ["Hf", 0.1031, 0.2883, 0.7237], ["O", 0.0099, 0.5079, 0.6351], ["O", 0.1942, 0.7039, 0.9082], ["Lu", 0.6953, 0.4533, 0.7792], ["O", 0.5344, 0.3742, 0.8568], ["Lu", 0.9048, 0.8989, 0.8821], ["Lu", 0.8173, 0.3376, 0.9324], ["Lu", 0.4102, 0.4348, 0.8312], ["O", 0.3553, 0.0724, 0.7813], ["O", 0.7542, 0.7903, 0.7954], ["O", 0.1829, 0.8461, 0.9571], ["O", 0.8351, 0.5102, 0.6822]]}, "structure_after_r2scan": {"lattice_angstrom": [[9.567, 5.524, 0.0], [-9.567, 5.524, 0.0], [0.0, 0.0, 47.198]], "sites_fractional": [["Ga", 0.0013, 0.4973, 0.5951], ["Ga", 0.1607, 0.8298, 0.5915], ["Ga", 0.9968, 0.9954, 0.5942], ["Ga", 0.1664, 0.3307, 0.5956], ["Ga", 0.3353, 0.6616, 0.5951], ["Ga", 0.3325, 0.1599, 0.594], ["Ga", 0.4914, 0.4902, 0.5948], ["Ga", 0.6657, 0.8286, 0.5935], ["Ga", 0.4984, 0.994, 0.5938], ["Ga", 0.6628, 0.3303, 0.5931], ["Ga", 0.8307, 0.6633, 0.594], ["Ga", 0.8304, 0.1625, 0.5926], ["N", 0.1677, 0.6637, 0.5815], ["N", 0.3325, 0.9943, 0.5801], ["N", 0.1653, 0.1632, 0.5817], ["N", 0.3294, 0.4946, 0.5806], ["N", 0.4993, 0.8289, 0.5807], ["N", 0.4959, 0.3272, 0.58], ["N", 0.6612, 0.6584, 0.5812], ["N", 0.831, 0.9961, 0.5801], ["N", 0.6624, 0.1623, 0.5806], ["N", 0.8349, 0.4982, 0.5811], ["N", 0.9939, 0.8298, 0.5796], ["N", 0.0006, 0.3314, 0.581], ["Ga", 0.1671, 0.6657, 0.5397], ["Ga", 0.3339, 1.0, 0.539], ["Ga", 0.1666, 0.1667, 0.54], ["Ga", 0.3328, 0.4991, 0.5396], ["Ga", 0.4998, 0.8327, 0.5394], ["Ga", 0.4993, 0.3328, 0.5392], ["Ga", 0.6657, 0.6652, 0.5397], ["Ga", 0.8331, 0.9994, 0.5392], ["Ga", 0.6658, 0.166, 0.5393], ["Ga", 0.8342, 0.5003, 0.5396], ["Ga", 0.9986, 0.8331, 0.5388], ["Ga", 0.001, 0.3338, 0.5397], ["N", 0.0, 0.5, 0.5259], ["N", 0.1667, 0.8333, 0.5259], ["N", 0.0, 0.0, 0.5259], ["N", 0.1667, 0.3333, 0.5259], ["N", 0.3333, 0.6667, 0.5259], ["N", 0.3333, 0.1667, 0.5259], ["N", 0.5, 0.5, 0.5259], ["N", 0.6667, 0.8333, 0.5259], ["N", 0.5, 0.0, 0.5259], ["N", 0.6667, 0.3333, 0.5259], ["N", 0.8333, 0.6667, 0.5259], ["N", 0.8333, 0.1667, 0.5259], ["Ga", 0.0, 0.5, 0.4844], ["Ga", 0.1667, 0.8333, 0.4844], ["Ga", 0.0, 0.0, 0.4844], ["Ga", 0.1667, 0.3333, 0.4844], ["Ga", 0.3333, 0.6667, 0.4844], ["Ga", 0.3333, 0.1667, 0.4844], ["Ga", 0.5, 0.5, 0.4844], ["Ga", 0.6667, 0.8333, 0.4844], ["Ga", 0.5, 0.0, 0.4844], ["Ga", 0.6667, 0.3333, 0.4844], ["Ga", 0.8333, 0.6667, 0.4844], ["Ga", 0.8333, 0.1667, 0.4844], ["N", 0.1667, 0.6667, 0.4708], ["N", 0.3333, 1.0, 0.4708], ["N", 0.1667, 0.1667, 0.4708], ["N", 0.3333, 0.5, 0.4708], ["N", 0.5, 0.8333, 0.4708], ["N", 0.5, 0.3333, 0.4708], ["N", 0.6667, 0.6667, 0.4708], ["N", 0.8333, 1.0, 0.4708], ["N", 0.6667, 0.1667, 0.4708], ["N", 0.8333, 0.5, 0.4708], ["N", 0.0, 0.8333, 0.4708], ["N", 1.0, 0.3333, 0.4708], ["Ga", 0.1667, 0.6667, 0.4294], ["Ga", 0.3333, 1.0, 0.4294], ["Ga", 0.1667, 0.1667, 0.4294], ["Ga", 0.3333, 0.5, 0.4294], ["Ga", 0.5, 0.8333, 0.4294], ["Ga", 0.5, 0.3333, 0.4294], ["Ga", 0.6667, 0.6667, 0.4294], ["Ga", 0.8333, 1.0, 0.4294], ["Ga", 0.6667, 0.1667, 0.4294], ["Ga", 0.8333, 0.5, 0.4294], ["Ga", 0.0, 0.8333, 0.4294], ["Ga", 1.0, 0.3333, 0.4294], ["N", 0.0, 0.5, 0.4158], ["N", 0.1667, 0.8333, 0.4158], ["N", 0.0, 0.0, 0.4158], ["N", 0.1667, 0.3333, 0.4158], ["N", 0.3333, 0.6667, 0.4158], ["N", 0.3333, 0.1667, 0.4158], ["N", 0.5, 0.5, 0.4158], ["N", 0.6667, 0.8333, 0.4158], ["N", 0.5, 0.0, 0.4158], ["N", 0.6667, 0.3333, 0.4158], ["N", 0.8333, 0.6667, 0.4158], ["N", 0.8333, 0.1667, 0.4158], ["Ga", 0.0, 0.5, 0.3744], ["Ga", 0.1667, 0.8333, 0.3744], ["Ga", 0.0, 0.0, 0.3744], ["Ga", 0.1667, 0.3333, 0.3744], ["Ga", 0.3333, 0.6667, 0.3744], ["Ga", 0.3333, 0.1667, 0.3744], ["Ga", 0.5, 0.5, 0.3744], ["Ga", 0.6667, 0.8333, 0.3744], ["Ga", 0.5, 0.0, 0.3744], ["Ga", 0.6667, 0.3333, 0.3744], ["Ga", 0.8333, 0.6667, 0.3744], ["Ga", 0.8333, 0.1667, 0.3744], ["N", 0.1667, 0.6667, 0.3608], ["N", 0.3333, 1.0, 0.3608], ["N", 0.1667, 0.1667, 0.3608], ["N", 0.3333, 0.5, 0.3608], ["N", 0.5, 0.8333, 0.3608], ["N", 0.5, 0.3333, 0.3608], ["N", 0.6667, 0.6667, 0.3608], ["N", 0.8333, 1.0, 0.3608], ["N", 0.6667, 0.1667, 0.3608], ["N", 0.8333, 0.5, 0.3608], ["N", 0.0, 0.8333, 0.3608], ["N", 1.0, 0.3333, 0.3608], ["H", 0.3333, 1.0, 0.3392], ["H", 0.1667, 0.1667, 0.3392], ["H", 0.3333, 0.5, 0.3392], ["H", 0.5, 0.8333, 0.3392], ["H", 0.6667, 0.6667, 0.3392], ["H", 0.6667, 0.1667, 0.3392], ["H", 0.8333, 0.5, 0.3392], ["H", 0.0, 0.8333, 0.3392], ["H", 1.0, 0.3333, 0.3392], ["Ga", 0.9997, 0.5043, 0.9993], ["Ga", 0.1697, 0.8382, 0.9987], ["Ga", 0.0072, 0.0037, 0.0029], ["Ga", 0.168, 0.3367, 0.0011], ["Ga", 0.3341, 0.6697, 0.0014], ["Ga", 0.3356, 0.1719, 0.0005], ["Ga", 0.5046, 0.5094, 0.0007], ["Ga", 0.6703, 0.8389, 0.0028], ["Ga", 0.5023, 0.0036, 0.0002], ["Ga", 0.6676, 0.3381, 0.9998], ["Ga", 0.8373, 0.6723, 0.9984], ["Ga", 0.8336, 0.1738, 0.9996], ["N", 0.1659, 0.6702, 0.0132], ["N", 0.3343, 0.0033, 0.0133], ["N", 0.1715, 0.1732, 0.0149], ["N", 0.3364, 0.5047, 0.0141], ["N", 0.501, 0.8358, 0.0144], ["N", 0.5024, 0.34, 0.0135], ["N", 0.6731, 0.6722, 0.0141], ["N", 0.839, 0.0088, 0.0139], ["N", 0.6669, 0.171, 0.0136], ["N", 0.8349, 0.5045, 0.013], ["N", 0.0038, 0.8342, 0.014], ["N", 0.0, 0.3392, 0.0136], ["Ga", 0.1658, 0.6671, 0.0547], ["Ga", 0.333, 1.0, 0.0546], ["Ga", 0.1679, 0.168, 0.0555], ["Ga", 0.3339, 0.5005, 0.0552], ["Ga", 0.4998, 0.8337, 0.0554], ["Ga", 0.5004, 0.3342, 0.0548], ["Ga", 0.6681, 0.6669, 0.0551], ["Ga", 0.8344, 0.002, 0.0552], ["Ga", 0.6667, 0.1672, 0.0548], ["Ga", 0.8337, 0.5008, 0.0545], ["Ga", 0.0004, 0.8324, 0.055], ["Ga", 0.9996, 0.3342, 0.0548], ["N", 0.0, 0.5, 0.0686], ["N", 0.1667, 0.8333, 0.0686], ["N", 0.0, 0.0, 0.0686], ["N", 0.1667, 0.3333, 0.0686], ["N", 0.3333, 0.6667, 0.0686], ["N", 0.3333, 0.1667, 0.0686], ["N", 0.5, 0.5, 0.0686], ["N", 0.6667, 0.8333, 0.0686], ["N", 0.5, 0.0, 0.0686], ["N", 0.6667, 0.3333, 0.0686], ["N", 0.8333, 0.6667, 0.0686], ["N", 0.8333, 0.1667, 0.0686], ["Ga", 0.0, 0.5, 0.1101], ["Ga", 0.1667, 0.8333, 0.1101], ["Ga", 0.0, 0.0, 0.1101], ["Ga", 0.1667, 0.3333, 0.1101], ["Ga", 0.3333, 0.6667, 0.1101], ["Ga", 0.3333, 0.1667, 0.1101], ["Ga", 0.5, 0.5, 0.1101], ["Ga", 0.6667, 0.8333, 0.1101], ["Ga", 0.5, 0.0, 0.1101], ["Ga", 0.6667, 0.3333, 0.1101], ["Ga", 0.8333, 0.6667, 0.1101], ["Ga", 0.8333, 0.1667, 0.1101], ["N", 0.1667, 0.6667, 0.1236], ["N", 0.3333, 1.0, 0.1236], ["N", 0.1667, 0.1667, 0.1236], ["N", 0.3333, 0.5, 0.1236], ["N", 0.5, 0.8333, 0.1236], ["N", 0.5, 0.3333, 0.1236], ["N", 0.6667, 0.6667, 0.1236], ["N", 0.8333, 1.0, 0.1236], ["N", 0.6667, 0.1667, 0.1236], ["N", 0.8333, 0.5, 0.1236], ["N", 0.0, 0.8333, 0.1236], ["N", 1.0, 0.3333, 0.1236], ["Ga", 0.1667, 0.6667, 0.1651], ["Ga", 0.3333, 1.0, 0.1651], ["Ga", 0.1667, 0.1667, 0.1651], ["Ga", 0.3333, 0.5, 0.1651], ["Ga", 0.5, 0.8333, 0.1651], ["Ga", 0.5, 0.3333, 0.1651], ["Ga", 0.6667, 0.6667, 0.1651], ["Ga", 0.8333, 1.0, 0.1651], ["Ga", 0.6667, 0.1667, 0.1651], ["Ga", 0.8333, 0.5, 0.1651], ["Ga", 0.0, 0.8333, 0.1651], ["Ga", 1.0, 0.3333, 0.1651], ["N", 0.0, 0.5, 0.1786], ["N", 0.1667, 0.8333, 0.1786], ["N", 0.0, 0.0, 0.1786], ["N", 0.1667, 0.3333, 0.1786], ["N", 0.3333, 0.6667, 0.1786], ["N", 0.3333, 0.1667, 0.1786], ["N", 0.5, 0.5, 0.1786], ["N", 0.6667, 0.8333, 0.1786], ["N", 0.5, 0.0, 0.1786], ["N", 0.6667, 0.3333, 0.1786], ["N", 0.8333, 0.6667, 0.1786], ["N", 0.8333, 0.1667, 0.1786], ["Ga", 0.0, 0.5, 0.2201], ["Ga", 0.1667, 0.8333, 0.2201], ["Ga", 0.0, 0.0, 0.2201], ["Ga", 0.1667, 0.3333, 0.2201], ["Ga", 0.3333, 0.6667, 0.2201], ["Ga", 0.3333, 0.1667, 0.2201], ["Ga", 0.5, 0.5, 0.2201], ["Ga", 0.6667, 0.8333, 0.2201], ["Ga", 0.5, 0.0, 0.2201], ["Ga", 0.6667, 0.3333, 0.2201], ["Ga", 0.8333, 0.6667, 0.2201], ["Ga", 0.8333, 0.1667, 0.2201], ["N", 0.1667, 0.6667, 0.2337], ["N", 0.3333, 1.0, 0.2337], ["N", 0.1667, 0.1667, 0.2337], ["N", 0.3333, 0.5, 0.2337], ["N", 0.5, 0.8333, 0.2337], ["N", 0.5, 0.3333, 0.2337], ["N", 0.6667, 0.6667, 0.2337], ["N", 0.8333, 1.0, 0.2337], ["N", 0.6667, 0.1667, 0.2337], ["N", 0.8333, 0.5, 0.2337], ["N", 0.0, 0.8333, 0.2337], ["N", 1.0, 0.3333, 0.2337], ["H", 0.3333, 1.0, 0.2553], ["H", 0.1667, 0.1667, 0.2553], ["H", 0.3333, 0.5, 0.2553], ["H", 0.5, 0.8333, 0.2553], ["H", 0.6667, 0.6667, 0.2553], ["H", 0.6667, 0.1667, 0.2553], ["H", 0.8333, 0.5, 0.2553], ["H", 0.0, 0.8333, 0.2553], ["H", 1.0, 0.3333, 0.2553], ["O", 0.8999, 0.2368, 0.7362], ["O", 0.8304, 0.6709, 0.6339], ["O", 0.2888, 0.4359, 0.6955], ["Hf", 0.0824, 0.7004, 0.7579], ["O", 0.5155, 0.6351, 0.8365], ["Lu", 0.4056, 0.6256, 0.8766], ["O", 0.7861, 0.8446, 0.9144], ["O", 0.0457, 0.0947, 0.9121], ["Hf", 0.3714, 0.8384, 0.9366], ["O", 0.5805, 0.5568, 0.7401], ["O", 0.3432, 0.0086, 0.8539], ["O", 0.7887, 0.6138, 0.8517], ["Hf", 0.6153, 0.7047, 0.934], ["O", 0.6892, 0.8489, 0.9642], ["Hf", 0.7098, 0.0403, 0.7139], ["O", 0.3767, 0.2001, 0.7384], ["Hf", 0.1537, 0.2891, 0.8916], ["O", 0.2247, 0.7286, 0.7838], ["Lu", 0.5004, 0.3525, 0.9392], ["O", 0.1301, 0.1633, 0.6875], ["Lu", 0.1964, 0.5135, 0.6633], ["O", 0.2021, 0.8793, 0.7361], ["O", 0.873, 0.0661, 0.7973], ["O", 0.6678, 0.3438, 0.6317], ["O", 0.1251, 0.7572, 0.8397], ["O", 0.3114, 0.6662, 0.9623], ["O", 0.3516, 0.9784, 0.9089], ["Hf", 0.417, 0.4, 0.7248], ["O", 0.0904, 0.0183, 0.7842], ["O", 0.8596, 0.683, 0.9595], ["O", 0.2985, 0.4793, 0.9122], ["O", 0.0477, 0.5541, 0.7296], ["O", 0.8082, 0.9849, 0.6821], ["O", 0.467, 0.4491, 0.6328], ["Lu", 0.6414, 0.4914, 0.6569], ["Hf", 0.6591, 0.8182, 0.8221], ["Hf", 0.0436, 0.1054, 0.8218], ["O", 0.4786, 0.965, 0.6338], ["O", 0.5243, 0.5315, 0.9615], ["O", 0.9722, 0.9901, 0.6331], ["Hf", 0.8208, 0.8314, 0.6586], ["O", 0.0265, 0.0044, 0.9645], ["Lu", 0.8749, 0.0243, 0.9434], ["O", 0.6756, 0.6729, 0.6818], ["O", 0.5672, 0.9253, 0.8058], ["O", 0.2342, 0.7453, 0.6699], ["Hf", 0.8972, 0.9295, 0.7654], ["Lu", 0.7659, 0.6232, 0.7183], ["O", 0.3417, 0.1832, 0.9616], ["Hf", 0.9982, 0.6839, 0.9334], ["Lu", 0.3178, 0.2775, 0.6609], ["Lu", 0.9405, 0.7338, 0.8223], ["O", 0.2406, 0.3343, 0.7492], ["O", 0.0218, 0.9383, 0.8403], ["Hf", 0.6997, 0.4823, 0.8821], ["Hf", 0.166, 0.4913, 0.9384], ["O", 0.7353, 0.9468, 0.7494], ["O", 0.1604, 0.35, 0.9632], ["Hf", 0.2173, 0.8206, 0.8764], ["Lu", 0.1019, 0.969, 0.7117], ["O", 0.2425, 0.2406, 0.8144], ["Hf", 0.3108, 0.171, 0.7799], ["Lu", 0.0146, 0.6754, 0.6596], ["O", 0.6085, 0.0895, 0.7457], ["Lu", 0.9801, 0.1575, 0.6568], ["Lu", 0.1854, 0.0323, 0.934], ["Lu", 0.3406, 0.8718, 0.8155], ["O", 0.9149, 0.6093, 0.7857], ["O", 0.0121, 0.072, 0.7344], ["O", 0.9664, 0.8139, 0.6831], ["O", 0.0235, 0.1672, 0.8602], ["O", 0.7428, 0.263, 0.795], ["O", 0.3046, 0.0417, 0.6882], ["O", 0.005, 0.3438, 0.6845], ["O", 0.0173, 0.343, 0.911], ["O", 0.3546, 0.648, 0.6336], ["O", 0.6183, 0.2774, 0.9047], ["Hf", 0.4369, 0.1595, 0.882], ["O", 0.8629, 0.5233, 0.908], ["O", 0.7468, 0.4333, 0.739], ["O", 0.518, 0.9261, 0.6977], ["O", 0.0566, 0.8389, 0.9026], ["O", 0.8317, 0.1728, 0.6311], ["O", 0.1383, 0.8412, 0.6298], ["O", 0.4943, 0.3528, 0.7915], ["O", 0.2841, 0.4139, 0.8604], ["O", 0.7269, 0.2125, 0.6934], ["O", 0.3278, 0.1297, 0.6327], ["O", 0.7489, 0.9049, 0.8557], ["Lu", 0.5061, 0.8178, 0.6585], ["O", 0.4947, 0.365, 0.6885], ["Hf", 0.7072, 0.0851, 0.7811], ["Lu", 0.8127, 0.3204, 0.6549], ["O", 0.32, 0.2184, 0.903], ["O", 0.6664, 0.824, 0.6326], ["O", 0.166, 0.3281, 0.6358], ["O", 0.4928, 0.9806, 0.9621], ["O", 0.9943, 0.5094, 0.9578], ["Lu", 0.4111, 0.0269, 0.7269], ["Hf", 0.8694, 0.3855, 0.7179], ["Hf", 0.3091, 0.9527, 0.6529], ["O", 0.667, 0.3456, 0.9608], ["O", 0.3501, 0.7656, 0.8603], ["O", 0.8282, 0.1775, 0.9601], ["O", 0.4907, 0.7662, 0.9159], ["O", 0.5947, 0.5437, 0.9056], ["O", 0.9269, 0.7907, 0.742], ["Hf", 0.0914, 0.2687, 0.7208], ["O", 0.0088, 0.5005, 0.6353], ["O", 0.183, 0.683, 0.9131], ["Lu", 0.7099, 0.4212, 0.7824], ["O", 0.531, 0.3374, 0.8575], ["Lu", 0.9259, 0.9383, 0.8799], ["Lu", 0.8113, 0.328, 0.9331], ["Lu", 0.4282, 0.4136, 0.8301], ["O", 0.3705, 0.0394, 0.7879], ["O", 0.7919, 0.7874, 0.7984], ["O", 0.1772, 0.8394, 0.9581], ["O", 0.8353, 0.5024, 0.6836]]}, "definitions": "The barrier for holes is the channel's valence edge less the insulator's, and that for electrons is the insulator's conduction edge less the channel's. By our own rule, the glass's valence edge passes over one filled level for every 20 anions, which in oxides usually puts it 0.2 to 0.7 eV under the highest, and with nitrogen can put it further. Its conduction edge passes over up to as many empty levels that are spread over fewer than ten atoms.", "run_times": ["r²SCAN and HSE06 on the channel's crystal (4 atoms): 11 s on 16 vCPUs (Intel Xeon).", "melt, quench and vibrations of the glass with PET-MAD, 6 runs (99 atoms): 1,200 to 2,535 s each on 4 vCPUs (AMD EPYC, Intel Xeon).", "r²SCAN relaxation of the glass in the DFT code, 6 runs (99 atoms): 207 to 644 s each on 16 vCPUs (AMD EPYC, Intel Xeon).", "levels of the glass in the DFT code, once with HSE06 and twice with dielectric-dependent PBE0, 6 runs (99 atoms): 538 to 1,775 s each on 16 vCPUs (AMD EPYC, Intel Xeon).", "melt and quench of the insulator on the channel with PET-MAD, 10 runs (287 atoms): 1,375 to 1,988 s each on 16 vCPUs (AMD EPYC).", "r²SCAN relaxation of the stack in the DFT code, 10 runs (377 atoms): 572 to 1,233 s each on 16 vCPUs (AMD EPYC, Intel Xeon)."]}